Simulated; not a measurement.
{"formula": "C8H12Li2N2O13", "space_group": "P2_1/m", "property": "surface energy and band edges", "of": {"face": "(0 1 0)", "termination": "HO2 (out of C2HO2), with 2 H at 1.04 Å, 2 C (out of C2HO2) at 1.20 Å, O at 1.38 Å, O at 1.51 Å, O at 1.63 Å, 2 C at 2.38 Å, 3 H at 2.77 Å, Li2O3N2 at 3.54 Å, 3 H at 4.32 Å, 2 C at 4.70 Å, O at 5.46 Å, O at 5.58 Å, O at 5.71 Å and C2HO2 at 5.85 Å beneath it as cut"}, "method": {"name": "r²SCAN+rVV10 on a slab, with HSE06 for the band edges that are marked so", "program": "dft", "known_error": "In our tests on ten faces, ionisation energies were on average 0.4 eV off in HSE06 and 0.8 in r²SCAN, and up to 1.1 and 1.7 too low (MgO), and seven faces' affinities 0.3 and 0.4 eV off on average, and up to 0.9 and 1.2; the surface energy is untested."}, "notes": ["The band edges are the crystal's own, and leave out the face's states in the gap.", "Layers, chains or molecules can stay where the learned potential left them, with forces under the limit, so the outer atoms' moves are unsure.", "The cut isn't flat, but goes round some atoms.", "The cut breaks only hydrogen bonds, 14.5 H···O (1.74 to 1.94 Å) per nm², for the two new faces together.", "The slab is bare and stoichiometric. A learned potential (PET-OMat) chose its cut and starting positions, from which r²SCAN+rVV10 relaxed it, with its middle held. A reconstruction may have been missed.", "The remaining notes are on the crystal's structure and ground state.", "The gap in r²SCAN+rVV10 is typically 20 to 30% too narrow, by our tests."], "caution": "Some of these results are doubtful; see the notes after them.", "values": {"surface_energy_J_per_m2": 0.4, "ionisation_energy_eV": 8.37, "electron_affinity_eV": 5.51, "ionisation_energy_hse06_eV": 9.29, "electron_affinity_hse06_eV": 5.21, "gap_at_face_eV": 2.54, "filled_surface_states_above_valence_top_eV": 0.31, "tensile_surface_stress_averaged_over_directions_N_per_m": 0.2, "outer_atoms_move_out_from_slab_middle_A": {"O": -0.04, "H": -0.02}}, "structure": {"cell": {"a": 6.543, "b": 11.661, "c": 8.536, "beta": 99.93}, "sites": [["Li", "2e", 0.1259, 0.25, 0.4483], ["Li", "2e", 0.6645, 0.25, 0.4406], ["C", "4f", 0.1733, 0.0469, 0.9102], ["C", "4f", 0.256, 0.1505, 0.0103], ["C", "4f", 0.3882, 0.1506, 0.1597], ["C", "4f", 0.4879, 0.0519, 0.2627], ["O", "2e", 0.4357, 0.25, 0.5849], ["O", "2e", 0.9117, 0.25, 0.2374], ["O", "2e", 0.9213, 0.25, 0.6016], ["O", "4f", 0.0666, 0.0641, 0.7788], ["O", "4f", 0.1594, 0.0857, 0.4214], ["O", "4f", 0.2192, 0.5537, 0.9656], ["O", "4f", 0.3823, 0.5757, 0.6204], ["O", "4f", 0.4383, 0.5526, 0.2212], ["N", "2e", 0.196, 0.25, 0.9416], ["N", "2e", 0.4489, 0.25, 0.2265], ["H", "4f", 0.0324, 0.6844, 0.3298], ["H", "4f", 0.0605, 0.0372, 0.3525], ["H", "4f", 0.1297, 0.6835, 0.8292], ["H", "4f", 0.2372, 0.0334, 0.4986], ["H", "4f", 0.3305, 0.5552, 0.1061], ["H", "4f", 0.4685, 0.1835, 0.6533]], "relaxed_in": "r²SCAN+rVV10", "starting_structure": "a measured one from the Crystallography Open Database", "slab": {"atoms": 148, "thickness_A": 23.3, "surface_cell": {"a": 6.54, "b": 8.54, "gamma": 99.9}}}, "ground_state": {"method": "r²SCAN+rVV10", "program": "dft", "energy_above_hull_meV_per_atom": 116, "magnetic_order": "none"}, "notes_on_the_results": {"notes": ["Relaxing moves O atoms by up to 1.2 Å, so the values are of a face that has rearranged, and may no longer end as it was cut.", "Another cut of this face gives 0.4 J/m².", "The remaining notes are on the crystal's structure and ground state.", "Its volume ends 7% smaller than in the measured structure from which it began. The calculation leaves out thermal and zero-point expansion."]}, "run_times": {"this_property": ["The learned potential PET-OMat, first guess at the structure, which DFT may not use (74 atoms): 54 s on 4 vCPUs (AMD EPYC).", "The learned potential PET-OMat, screening and relaxations of candidate slabs, 5 runs: from 9 s (at most 128 atoms) to 17 min (at most 200 atoms, 5 faces) on 16 vCPUs, summing to 38 min.", "r²SCAN+rVV10 relaxation in a fixed cell, 10 runs (cell with vacuum): from 28 s (74 atoms, 6 k-points, 16 steps) to 1.7 min (148 atoms, 4 k-points, 16 steps) on 16 vCPUs, summing to 11 min.", "r²SCAN+rVV10 single point, 18 runs: from 7 s (74 atoms, 4 k-points, cell with vacuum) to 73 s (148 atoms, 4 k-points, cell with vacuum) on 16 vCPUs, summing to 7.5 min.", "r²SCAN+rVV10 single point with band energies, 7 runs: from 5 s (74 atoms, 12 k-points, bands at 1 k-point) to 1.7 min (222 atoms, 6 k-points, bands at 12 k-points, cell with vacuum) on 16 vCPUs, summing to 6.0 min.", "HSE06 single point with band energies (74 atoms, 20 k-points, bands at 3 k-points): 69 s on 32 vCPUs (Intel Xeon).", "HSE06 single point, 5 runs (4 k-points, cell with vacuum): from 22 s (74 atoms) to 4.0 min (148 atoms) on 16 vCPUs, summing to 8.0 min.", "Together these used 19 vCPU-hours.", "These runs were for 5 cuts of its faces together."]}}